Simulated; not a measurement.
{"formula": "Li2IrPtCd2In2", "space_group": "P-4m2", "property": "Mössbauer parameters", "of": {"nucleus": "193Ir"}, "method": {"name": "r²SCAN", "program": "dft", "known_error": "These runs use's own PAW data, which differ from the ground state's."}, "notes": ["Spin–orbit coupling is left out, which can move the gradients at and beside Ir, Pt and In. In our tests it moved some heavy elements' by next to nothing, and Bi's in Bi₂Se₃ by over half."], "values": {"sites": {"Ir": {"isomer_shift_mm_per_s": -0.4, "quadrupole_splitting_mm_per_s": -0.19, "Vzz_1e21_V_per_m2": -1.23, "asymmetry": 0, "Vzz_axis": "along c"}}}, "structure": {"cell": {"a": 4.573, "c": 6.52}, "sites": [["Li", "1a", 0, 0, 0], ["Li", "1c", 0.5, 0.5, 0.5], ["Ir", "1b", 0.5, 0.5, 0], ["Pt", "1d", 0, 0, 0.5], ["Cd", "2g", 0, 0.5, 0.2488], ["In", "2g", 0, 0.5, 0.7557]], "relaxed_in": "r²SCAN", "starting_structure": "a calculated one from the Open Quantum Materials Database"}, "ground_state": {"method": "r²SCAN", "program": "dft", "energy_above_hull_meV_per_atom": 7, "magnetic_order": "none"}, "notes_on_the_results": {"notes": ["The parameters are for atoms at rest. Velocities are for the γ ray of 73 keV. The splitting has the sign of eQVzz, for the ground level's tabulated quadrupole moment Q of +751 mb (Stone, IAEA, INDC(NDS)-0833, 2021).", "At Ir, a coarser mesh of k-points changes the quadrupole splitting by 0.03 mm/s.", "By Löwdin's projections in the DFT code, Ir's d orbitals hold 8.46 electrons, and dxy + dx²−y² − (dxz + dyz)/2 − dz² is +0.02, with z along the axis of Vzz. These counts move charge from anions to cations, so they compare only between sites with like neighbours, and to about 0.03 electron. A positive imbalance makes Vzz more positive, but uneven p orbitals, which aren't counted, often outweigh it.", "The isomer shift is against Ir metal, from the density at the nucleus by a straight line that is fitted to the measured shifts of 7 sites. So few sites make the known error itself unsure, and five of them are complex ions, which we calculated in salts of our own choice."]}, "run_times": {"this_property": ["r²SCAN single point with electric field gradients (8 atoms, 2,916 k-points): 76 s on 4 vCPUs (Intel Xeon).", "r²SCAN single point with electric field gradients on a coarser k-mesh as a check (8 atoms, 1,372 k-points): 62 s on 4 vCPUs (Intel Xeon).", "r²SCAN single point (8 atoms, 640 k-points): 52 s on 4 vCPUs (Intel Xeon).", "Together these used 13 vCPU-minutes."]}}